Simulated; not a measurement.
{"formula": "MgTiPdZn", "space_group": "F-43m", "property": "relaxed structure and formation energy", "method": {"name": "r²SCAN", "program": "dft", "known_error": "On alloys and other crystals with few anions or none in our tests, it missed measured formation enthalpies by 0.05 eV per atom and volumes by 1.5% on average. Its competing phases and elements may have used any of our builds. Put on one zero, their energies agreed within 0.13 meV per atom in nine of ten, but about one magnetic run in fifty ended in another state."}, "notes": ["A learned potential took the relaxation's first steps, and DFT finished it. No distortion of lower symmetry was looked for, except any that an order of spins or orbitals brings, so the crystal may be unstable against one.", "The hull is built from a list of measured and predicted phases of these elements, in the same method. Most of those were relaxed by a learned potential and then loosely by DFT, which in a few left the potential's cell as it was.", "In our tests the cohesive energies of 22 transition metals missed by 0.4 eV per atom on average, and a compound carries its elements' errors in proportion.", "The states at the Fermi level are averaged over about 0.1 eV.", "Our list of phases has no other structure of this formula, so none was compared."], "values": {"formation_energy_eV_per_atom": -0.406, "energy_above_hull_meV_per_atom": 84, "cohesive_energy_eV_per_atom": 3.4, "band_gap_eV": 0.0, "states_at_fermi_level_per_eV_per_atom": 0.59, "unenhanced_sommerfeld_coefficient_mJ_per_K2_per_mol_of_atoms": 1.4, "density_g_per_cm3": 6.47, "volume_Å3_per_atom": 15.66, "magnetic_order": "none", "dimensions_of_bonding": 3, "is_polar": false, "nearest_neighbours_Å": {"Mg–Pd": 2.73, "Mg–Zn": 2.73, "Ti–Pd": 2.73}, "neighbours": {"Mg": "4 Pd at 2.73 Å, 4 Zn at 2.73 Å and 6 Ti at 3.15 Å", "Ti": "4 Pd at 2.73 Å, 4 Zn at 2.73 Å and 6 Mg at 3.15 Å", "Pd": "4 Mg at 2.73 Å, 4 Ti at 2.73 Å and 6 Zn at 3.15 Å", "Zn": "4 Mg at 2.73 Å, 4 Ti at 2.73 Å and 6 Pd at 3.15 Å"}, "lowest_mixture_of_other_formulas": [{"formula": "MgPd", "space_group": "Pm-3m", "share_of_atoms": 0.5, "formation_energy_eV_per_atom": -0.717, "structure_is_from": "the Materials Project"}, {"formula": "TiZn", "space_group": "P4/mmm", "share_of_atoms": 0.5, "formation_energy_eV_per_atom": -0.263, "structure_is_by_analogy": true}], "energy_above_that_mixture_meV_per_atom": 84}, "structure": {"cell": {"a": 6.304}, "sites": [["Mg", "4a", 0, 0, 0], ["Ti", "4b", 0.5, 0.5, 0.5], ["Pd", "4c", 0.25, 0.25, 0.25], ["Zn", "4d", 0.75, 0.75, 0.75]], "relaxed_in": "r²SCAN", "before_relaxation": {"source": "a calculated one from the Open Quantum Materials Database", "space_group": "F-43m", "cell": {"a": 6.337}, "sites": [["Mg", "4a", 0, 0, 0], ["Ti", "4b", 0.5, 0.5, 0.5], ["Pd", "4c", 0.25, 0.25, 0.25], ["Zn", "4d", 0.75, 0.75, 0.75]]}}, "notes_on_the_results": {"notes": ["The formation energy is relative to hcp Mg, ω-Ti (lower in r²SCAN than its usual form), fcc Pd (ferromagnetic in r²SCAN, unlike the real metal; the moments lower that metal by about 10 meV per Pd atom) and hcp Zn.", "No lower state came from starting with parallel or opposed spins. The first, coarse run had moments, which died in the relaxation."]}, "run_times": {"relaxation_and_ground_state": ["The learned potential PET-MAD, first guess at the structure, which DFT may not use (4 atoms): 9 s on 4 vCPUs (Intel Xeon).", "r²SCAN single point, 7 runs: from 4 s (4 atoms, 8×8×8 k-mesh, light settings) to 15 s (8 atoms, 256 k-points, spin-polarised, light settings) on 4 vCPUs (AMD EPYC), summing to 53 s.", "r²SCAN relaxation, 3 runs (4 atoms, 4 steps): from 9 s (9×9×9 k-mesh, spin-polarised) to 17 s (15×15×15 k-mesh) on 4 vCPUs (AMD EPYC), summing to 37 s.", "r²SCAN single point with band energies (4 atoms, 9×9×9 k-mesh, bands at 132 k-points): 10 s on 4 vCPUs (AMD EPYC).", "Together these used 7.3 vCPU-minutes."]}}